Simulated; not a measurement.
{"formula": "Hg3BeTe4", "space_group": "I-42m", "property": "Seebeck coefficient against doping and temperature", "of": {"carriers": "electrons"}, "method": {"name": "Boltzmann equation at a constant relaxation time, on r²SCAN's bands with spin–orbit coupling and without rVV10", "program": "The DFT code and BoltzTraP2 26.3.1", "known_error": "In our tests on 18 doped crystals with gaps under 1 eV in r²SCAN, it missed 76 measured coefficients by 24 μV/K in the median, and nine in ten by under 100."}, "notes": ["BoltzTraP2 interpolated the bands from 111 k-points that symmetry leaves distinct, and misses further points near the edges by about 2 meV.", "The undoped values hang on the gap, and the coefficient above all on the assumption that electrons and holes have the same relaxation time. At 300 K they hold only for a perfect crystal, since a real one's defects can outnumber so few carriers.", "Each mass is that of one parabolic band with as many electrons and the same conductivity or Seebeck coefficient. Those are of the electrons alone, and count the undoped crystal's own among them.", "The values without an axis are for grains of all orientations side by side.", "While one sign of carrier conducts, the coefficient depends on how the relaxation time changes with energy, and not on its length. The second set of values has scattering in proportion to the density of states, which in doped crystals missed measurements by more, nearly always falling short, and sometimes had the wrong sign.", "Doping only moves the Fermi level in the static crystal's bands, which is crude at 10²¹ per cm³. Phonon drag and polarons are left out, and whether the crystal can be so doped or so heated isn't calculated.", "The remaining notes are on the crystal's structure and ground state.", "The ground state's two gaps alone don't show whether spin–orbit coupling has inverted the bands.", "With spin–orbit coupling a gap in r²SCAN+rVV10 is usually too narrow, unless the bands are inverted, so it needn't be nearer the real one than the gap without."], "caution": "Some of these results are doubtful; see the notes after them.", "structure": {"cell": {"a": 6.3, "c": 12.514}, "sites": [["Hg", "2a", 0, 0, 0], ["Hg", "4d", 0, 0.5, 0.25], ["Be", "2b", 0, 0, 0.5], ["Te", "8i", 0.2239, 0.2239, 0.3861]], "relaxed_in": "r²SCAN+rVV10", "starting_structure": "a calculated one from the Alexandria database"}, "values": {"net_doping_per_cm3": [1e+18, 1e+19, 1e+20, 1e+21], "seebeck_coefficient_microvolt_per_K": {"300 K": [-112, -41, null, null], "600 K": [-178, -84, null, null], "900 K": [-140, -130, null, null]}, "seebeck_coefficient_with_scattering_by_density_of_states_microvolt_per_K": {"300 K": [-50, -2, null, null], "600 K": [-107, -11, null, null], "900 K": [-105, -31, null, null]}, "seebeck_coefficient_by_axis_microvolt_per_K": {"a": {"300 K": [-111, -41, null, null], "600 K": [-178, -84, null, null], "900 K": [-147, -133, null, null]}, "c": {"300 K": [-113, -42, null, null], "600 K": [-176, -84, null, null], "900 K": [-123, -124, null, null]}}, "conductivity_over_relaxation_time_1e18_per_ohm_m_s": {"300 K": [0.52, 3.0, null, null], "600 K": [0.49, 2.8, null, null], "900 K": [0.88, 2.5, null, null]}, "conductivity_over_relaxation_time_by_axis_1e18_per_ohm_m_s": {"a": {"300 K": [0.57, 3.2, null, null], "600 K": [0.53, 3.0, null, null], "900 K": [0.95, 2.8, null, null]}, "c": {"300 K": [0.43, 2.5, null, null], "600 K": [0.41, 2.4, null, null], "900 K": [0.75, 2.1, null, null]}}, "undoped_seebeck_coefficient_microvolt_per_K": {"300 K": -319, "600 K": -167, "900 K": -120}, "undoped_seebeck_coefficient_with_scattering_by_density_of_states_microvolt_per_K": {"300 K": -365, "600 K": -174, "900 K": -119}, "undoped_seebeck_coefficient_by_axis_microvolt_per_K": {"a": {"300 K": -326, "600 K": -175, "900 K": -130}, "c": {"300 K": -301, "600 K": -146, "900 K": -96}}, "undoped_conductivity_over_relaxation_time_1e18_per_ohm_m_s": {"300 K": 0.0092, "600 K": 0.22, "900 K": 0.76}, "undoped_conductivity_over_relaxation_time_by_axis_1e18_per_ohm_m_s": {"a": {"300 K": 0.01, "600 K": 0.24, "900 K": 0.81}, "c": {"300 K": 0.0076, "600 K": 0.19, "900 K": 0.65}}, "undoped_carriers_of_each_sign_per_cm3": {"300 K": 1.3e+16, "600 K": 4.3e+17, "900 K": 2e+18}, "fermi_level_above_the_conduction_band_bottom_eV": {"300 K": [0.08, 0.27, null, null], "600 K": [0.05, 0.25, null, null], "900 K": [0.06, 0.22, null, null]}, "conductivity_mass_in_electron_masses": {"300 K": [0.054, 0.095, null, null], "600 K": [0.066, 0.1, null, null], "900 K": [0.088, 0.11, null, null]}, "seebeck_mass_in_electron_masses": {"300 K": [0.041, 0.064, null, null], "600 K": [0.048, 0.068, null, null], "900 K": [0.063, 0.082, null, null]}, "highest_power_factor_over_relaxation_time_1e10_W_per_m_K2_s": {"300 K": 0.66, "600 K": 3.6, "900 K": 11}, "doping_at_that_power_factor_per_cm3": {"300 K": 7e+17, "600 K": 5e+19, "900 K": 7e+19}, "seebeck_coefficient_at_that_power_factor_microvolt_per_K": {"300 K": -128, "600 K": -66, "900 K": -109}, "with_a_coefficient_of_at_least_100_microvolt_per_K": {"highest_power_factor_over_relaxation_time_1e10_W_per_m_K2_s": {"600 K": 2.0}, "doping_at_that_power_factor_per_cm3": {"600 K": 6e+18}, "seebeck_coefficient_at_that_power_factor_microvolt_per_K": {"600 K": -101}}, "gap_of_these_bands_eV": 0.22}, "ground_state": {"method": "r²SCAN+rVV10", "program": "dft", "energy_above_hull_meV_per_atom": 14, "magnetic_order": "none"}, "notes_on_the_results": {"notes": ["The undoped crystal's own electrons and holes change the coefficient by 10 μV/K or more up to 10¹⁸ per cm³ at 600 K and up to 10¹⁸ at 900 K, and the second set's often at heavier doping and lower temperature too. Those values hang on the gap, and on giving electrons and holes the same relaxation time. r²SCAN usually makes a gap too narrow. HSE06 gives these bands a gap of 0.60 eV.", "The bands have a gap of 0.22 eV, against a gap of 0.47 eV without spin–orbit coupling.", "Within 0.3 eV of their bottom, the conduction bands have minima at Γ (one valley).", "A null Seebeck coefficient at one doping is where the Fermi level would lie over 0.5 eV beyond the gap, which wasn't calculated.", "The highest power factor is sought among the dopings of 10¹⁷ to 10²¹ per cm³ that give the coefficient the carriers' own sign, and leave the Fermi level within 0.5 eV of the gap. At 600 and 900 K it is still rising at one of those limits. At 600 K its coefficient is under 100 μV/K in size, so the carriers' own conduction of heat would leave a poor thermoelectric.", "The remaining notes are on the crystal's structure and ground state.", "In r²SCAN+rVV10, a gap as narrow as this crystal's is often half the real one, or less."]}, "run_times": {"this_property": ["r²SCAN single point, 2 runs (8 atoms): 12 s (147 k-points) and 16 s (36 k-points) on 4 vCPUs.", "r²SCAN single point with band energies, 2 runs (8 atoms, 5×5×5 k-mesh): 13 s (bands at 3 k-points) and 28 s (bands at 61 k-points) on 4 vCPUs (AMD EPYC).", "r²SCAN+SOC single point with band energies, 4 runs (8 atoms, 75 k-points): from 20 s (bands at 20 k-points) to 31 s (bands at 60 k-points) on 16 vCPUs (AMD EPYC), summing to 98 s.", "BoltzTraP2, band interpolation and Boltzmann transport (8 atoms, 10 bands, 111 irreducible k-points): 7 s on 4 vCPUs (AMD EPYC).", "BoltzTraP2, band interpolation and search for valleys (8 atoms, 10 bands, 111 irreducible k-points): 7 s on 4 vCPUs (AMD EPYC).", "Together these used 32 vCPU-minutes."]}}